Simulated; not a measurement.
{"formula": "LiBiPd2O4", "space_group": "P4/nmm", "property": "band gap under pressure", "method": {"name": "r²SCAN, from cells of slightly less and more volume with the shape and atoms relaxed, at 0 K", "program": "dft", "known_error": "In our tests of r²SCAN on nine mostly stiff crystals without moments, the gap's dE/d ln V was on average 1.0 eV from the measured one and its dE/dP 7 meV per GPa, though a soft crystal's error per GPa can be many times that."}, "notes": ["The slopes leave out spin–orbit coupling, which can change them."], "caution": "Some of these results are doubtful; see the notes after them.", "structure": {"origin_choice": 2, "cell": {"a": 6.906, "c": 4.364}, "sites": [["Li", "2a", 0.75, 0.25, 0], ["Bi", "2c", 0.25, 0.25, -0.0103], ["Pd", "4e", 0, 0, 0.5], ["O", "8i", 0.25, 0.5239, 0.2622]], "relaxed_in": "r²SCAN", "starting_structure": "a measured one from the Crystallography Open Database"}, "values": {"gap_slope_with_pressure_meV_per_GPa": -27.2, "gap_slope_with_log_volume_eV": 2.21, "least_direct_gap_slope_with_log_volume_eV": 1.0, "hydrostatic_bulk_modulus_GPa": 81.4}, "ground_state": {"method": "r²SCAN", "program": "dft", "energy_above_hull_meV_per_atom": 0, "band_gap_eV": 0.6, "band_gap_with_spin_orbit_eV": 0.6, "magnetic_order": "none"}, "notes_on_the_results": {"notes": ["With 2% less and more volume (steps of 0.02 in ln V), and the shape and atoms relaxed, the pressure changes by +1.73 and −1.52 GPa, which is a bulk modulus of 81.4 GPa. Each 1% of volume changes a by 0.18% and c by 0.64%.", "The r²SCAN gap changes by −45 meV when squeezed and by +43 meV when stretched, so dE/d ln V is 2.21 eV and dE/dP is −27.2 meV per GPa.", "The least direct gap changes by −20 meV when squeezed and by +20 meV when stretched, so its dE/d ln V is 1.00 eV and its dE/dP is −12.3 meV per GPa.", "A slope of under 1 eV in the volume is within the method's error, so even its sign is unsure.", "The remaining notes are on the crystal's structure and ground state.", "In our tests on compounds of Rh, Ir, Pd, Pt or Au with oxygen or a halogen, so narrow a gap in r²SCAN was typically 45 to 65% narrower than HSE06's, which may itself be too wide."]}, "run_times": {"this_property": ["r²SCAN relaxation in a fixed cell, 5 runs (16 atoms, 180 k-points): from 7 s (1 step) to 17 s (4 steps) on 16 vCPUs (AMD EPYC), summing to 58 s.", "r²SCAN single point with band energies, 3 runs (16 atoms, 175 k-points, bands at 38 k-points): 19 to 20 s each on 4 vCPUs (AMD EPYC), summing to 59 s.", "Together these used 19 vCPU-minutes."]}}